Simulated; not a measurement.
{"formula": "LiCdP", "space_group": "F-43m", "property": "relaxed structure and ground state", "method": {"name": "MS2", "program": "VASP 6.6.1", "in_general": "The crystal is relaxed with density functional theory in VASP, a plane-wave PAW code, using MS2, a meta-GGA functional, with spin. DFT starts from a learned potential's guess (PET-MAD or PET-OMat) where that lies near the starting structure, and from the starting structure too where the guess goes far. A few collinear magnetic orders are tried wherever a moment survives, and the relaxation keeps the starting symmetry unless such an order lowers it. All this is at 0 K, for perfectly ordered crystals, without zero-point energy, spin–orbit coupling, a Hubbard U or long-range dispersion forces. VASP gives the energies, forces and stresses, and our own optimiser moves the atoms and the cell, with the stress corrected for the finite cutoff. In our tests, runs on one structure settled in states up to 0.17 eV per atom apart, and volumes were up to 8% too small."}, "structure": {"cell": {"a": 6.065}, "sites": [["Li", "4a", 0, 0, 0], ["Cd", "4b", 0.5, 0.5, 0.5], ["P", "4c", 0.25, 0.25, 0.25]], "relaxed_in": "MS2", "starting_structure": "a calculated one from the Open Quantum Materials Database", "before_relaxation": {"space_group": "F-43m", "cell": {"a": 6.094}, "sites": [["Li", "4a", 0, 0, 0], ["Cd", "4b", 0.5, 0.5, 0.5], ["P", "4c", 0.25, 0.25, 0.25]]}}, "values": {"volume_Å3_per_atom": 18.59, "density_g_per_cm3": 4.48, "formation_energy_eV_per_atom": -0.455, "band_gap_eV": 1.01, "least_direct_gap_eV": 1.01, "magnetic_order": "none"}, "notes_on_the_results": {"notes": ["Relaxed LiCdP: space group F-43m, 3 atoms in the primitive cell, 18.59 Å³ per atom, 4.48 g/cm³", "Neighbours: Li has 4 P at 2.63 Å and 6 Cd at 3.03 Å [LiP₄ tetrahedron]. Cd has 4 P at 2.63 Å and 6 Li at 3.03 Å [CdP₄ tetrahedron]. P has 4 Li at 2.63 Å and 4 Cd at 2.63 Å [PLi₄Cd₄ cube].", "Formation energy: −0.455 eV per atom, from bcc Li (space group Im-3m), hcp Cd (space group P6_3/mmc) and black P (space group Cmce; measured enthalpies usually start from red P or else from white P, which lies higher).", "Magnetism: no moments survive from a start with parallel spins.", "Band gap (MS2): 1.01 eV, direct, at Γ."]}, "run_times": {"this_calculation": ["The learned potential PET-MAD, first guess at the structure, which DFT may not use (3 atoms): 7 s on 4 vCPUs (AMD EPYC).", "VASP, MS2 single point, 2 runs (3 atoms): 27 s (5×5×5 k-mesh, spin-polarised, light settings) and 32 s (7×7×7 k-mesh) on 4 vCPUs.", "The learned potential PET-OMat, finite-difference Hessian to precondition DFT's relaxation (3 atoms): 9 s on 4 vCPUs (Intel Xeon).", "VASP, MS2 relaxation (3 atoms, 6×6×6 k-mesh, 3 steps): 91 s on 4 vCPUs (AMD EPYC).", "VASP, MS2 single point with band energies (3 atoms, 6×6×6 k-mesh, bands at 53 k-points): 96 s on 4 vCPUs (AMD EPYC).", "Together these used 17 vCPU-minutes."]}}